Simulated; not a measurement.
{"formula": "ScRhSb", "space_group": "F-43m", "property": "phonon-limited electrical resistivity", "method": {"name": "Harmonic phonons and their coupling to the electrons by linear response in r²SCAN, without spin–orbit coupling, and then the Boltzmann equation, whose result our own script scales to the converged plasma energy", "program": "dft", "known_error": "In our tests it gave 0.35 to 1.6 times the measured resistivities of 37 compounds, and typically 0.85 times."}, "notes": ["The mesh of phonons stands for a supercell 13 Å wide. The electrons' smearing of 0.4 eV, with which the phonons were calculated, can hide a weak charge-density wave. For the sums over the Fermi surface, the phonons and their coupling were interpolated onto a much denser mesh.", "The wire is a square one along an edge of the cubic cell, whose walls scatter every electron diffusely. Wires in other directions may differ: in our two tests on cubic metals, they gave up to 7% more in NiAl, and about twice as much in ReO₃.", "Spin fluctuations are left out, and if they are strong here they would add to the resistivity.", "In our tests on 20 superconductors, λ in r²SCAN was typically 1.5 times the value inferred from experiment."], "caution": "Some of these results are doubtful; see the notes after them.", "structure": {"cell": {"a": 6.285}, "sites": [["Sc", "4a", 0, 0, 0], ["Rh", "4c", 0.25, 0.25, 0.25], ["Sb", "4b", 0.5, 0.5, 0.5]], "relaxed_in": "r²SCAN", "starting_structure": "a calculated one, made by putting other elements into a structure from the Materials Project or the Crystallography Open Database and relaxing it with the learned potential PET-OMat"}, "values": {"resistivity_300K_microohm_cm": 30, "resistivity_rise_300K_percent_per_K": 0.36, "resistivity_77K_microohm_cm": 4.6, "resistivity_of_8nm_wire_along_best_of_three_axes_300K_microohm_cm": 46, "current_weighted_mean_free_path_300K_nm": 4.5, "drude_lifetime_300K_fs": 8.6, "electronic_thermal_conductivity_by_wiedemann_franz_300K_W_per_m_K": 25, "plasma_energy_eV": 4.4, "root_mean_square_fermi_speed_1e6_m_per_s": 0.42, "states_of_both_spins_at_fermi_level_per_eV_per_atom": 0.87, "electron_phonon_coupling_lambda": 0.48, "transport_electron_phonon_coupling": 0.49, "phonon_energy_below_which_half_of_the_transport_coupling_lies_meV": 17, "phonon_energy_below_which_half_of_the_resistivity_at_77K_lies_meV": 16}, "ground_state": {"method": "r²SCAN", "program": "dft", "energy_above_hull_meV_per_atom": 0, "magnetic_order": "none"}, "notes_on_the_results": {"notes": ["In μΩ cm, the resistivity is 1207 times the transport coupling, λ_tr, over the square of the plasma energy in eV, times 0.96 for how fully 300 K excites the phonons, and times 1.00 for the rest: the current favours the states that scatter least, and the bands change within kT of the Fermi level. The rise with temperature and the value at 77 K are by Ziman's formula, which at 77 K lay 10 to 80% above the full Boltzmann equation in our tests.", "The mean free path isn't scaled to the converged plasma energy, and its convergence with the mesh for the Fermi surface wasn't checked. With an eighth of the points on the mesh for the Fermi surface, the resistivity comes out within 1%, and the wire's differs by under 1%. The full mesh's density of states is within 3% of the converged one. The phonons' own mesh wasn't refined. The phonons were calculated directly at none of the wavevectors that would double the primitive cell, so an instability there could be missed."]}, "run_times": {"this_property": ["r²SCAN single point (3 atoms, 5×5×5 k-mesh): 3 s on 4 vCPUs (AMD EPYC).", "r²SCAN relaxation, 2 runs (3 atoms, 2 steps): 10 s (9×9×9 k-mesh) and 19 s (15×15×15 k-mesh) on 4 vCPUs (AMD EPYC).", "r²SCAN DFPT electron–phonon coupling with its ground state, Boltzmann resistivity and Eliashberg equations (3 atoms, 9×9×9 k-mesh, 3×3×3 q-mesh, 22×22×22 fine k- and q-mesh): 8.9 min on 16 vCPUs (Intel Xeon).", "Together these used 2.4 vCPU-hours."]}}